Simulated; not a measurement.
{"formula": "Ba2TiGe2O8", "space_group": "P4bm", "property": "piezoelectric response", "method": {"name": "r²SCAN, from the Berry phases and stresses of strained cells, the Born charges and the vibrations at Γ, at 0 K", "program": "dft", "known_error": "In our tests of r²SCAN on three crystals like wurtzite, d₃₃ was 2 to 20% from the measured one, and a soft crystal's coefficients, or those whose electrons' and atoms' parts largely cancel, can be much further off."}, "notes": ["The coefficients are the independent ones of one domain, in Voigt's notation, with x along a and y in the plane of a and b. e is for a held strain, and d for a free crystal.", "The remaining notes are on the crystal's structure and ground state.", "A measured crystal that otherwise matches it is reported with a distortion to a lower symmetry, which the calculated one lacks.", "In a wide-gap oxide of Ti, V, Nb, Ta, Mo or W, the gap in r²SCAN is typically 0 to 15% below the measured edge of absorption, by our tests."], "structure": {"cell": {"a": 8.762, "c": 5.366}, "sites": [["Ba", "4c", 0.172, 0.672, 0], ["Ti", "2a", 0, 0, 0.4425], ["Ge", "4c", 0.3681, 0.8681, 0.4784], ["O", "2a", 0, 0, 0.7568], ["O", "2b", 0.5, 0, 0.3416], ["O", "4c", 0.3729, 0.8729, 0.7971], ["O", "8d", 0.0807, 0.1985, 0.3297]], "relaxed_in": "r²SCAN", "starting_structure": "a calculated one from the Materials Project"}, "values": {"largest_longitudinal_e_C_per_m2": null, "largest_longitudinal_d_pC_per_N": null, "largest_shear_d_pC_per_N": null, "size_of_hydrostatic_d_pC_per_N": null, "largest_longitudinal_g_mV_m_per_N": null, "largest_thickness_coupling_k2_percent": null, "largest_shear_thickness_coupling_k2_percent": null, "largest_clamped_film_e31f_C_per_m2": null, "largest_harvesting_figure_GPa": null, "e_C_per_m2": null, "d_pC_per_N": null}, "ground_state": {"method": "r²SCAN", "program": "dft", "energy_above_hull_meV_per_atom": 9, "magnetic_order": "none"}, "notes_on_the_results": {"notes": ["No reliable coefficients were found. With the atoms free, the lowest eigenvalue of the elastic constants, which counts a shear's constant twice, is −8.1 GPa. That rests on the vibration at 35 cm⁻¹, a small error in which would change it greatly, so the calculation can't tell whether the crystal is mechanically stable. The lowest eigenvalue belongs to the strain ε₄, with x along a and y in the plane of a and b. What the strained cells gave in r²SCAN follows. Those numbers are for a cell that is held in this shape, and don't count as results. Elastic constants, with the atoms free and no field: C₁₁ = 157, C₁₂ = 89.5, C₁₃ = 43.5, C₃₃ = 88.9, C₄₄ = −4.1 and C₆₆ = 54.7 GPa. Piezoelectric stress coefficients, with x along a and y in the plane of a and b: e₁₅ = 2.45, e₃₁ = 0.16 and e₃₃ = 0.70 C/m²."]}, "run_times": {"this_property": ["r²SCAN DFPT Γ-point phonons, permittivity and Born charges with their ground state (26 atoms, 24 k-points, further k-points of its own for the field's response): 95 s on 16 vCPUs (AMD EPYC).", "r²SCAN single point with Berry-phase polarisation, 5 runs (26 atoms, 45 k-points): 96 s to 2.4 min each on 4 vCPUs (AMD EPYC), summing to 10 min.", "Together these used 66 vCPU-minutes."]}}